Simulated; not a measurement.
{"formula": "ScPd4In", "space_group": "C2/m", "property": "optical response and colour of a metal", "method": {"name": "r²SCAN", "program": "dft", "known_error": "In our tests on 21 metals, its reflectance near 633 nm missed the measured one by 4 percentage points in the median, but by 19 to 28 in copper, TiN and AuAl₂, and in an earlier test by 38 in VN."}, "notes": ["The spectrum is that of independent particles, without local fields or spin–orbit coupling. The free electrons' damping isn't calculated, but taken as 0.1 eV. The transitions between bands are smeared by 0.1 eV, and their lifetimes, which would smooth peaks and dips, are left out.", "A reflectance is a flat surface's at normal incidence, and the colour is that of its mirror reflection in daylight. They and ε are means over polarisations. The film is free-standing and has that mean ε, and the sunlight is AM1.5G. The sphere is far smaller than the wavelength, and a value for a range is a mean over photon energy. The dip is the lowest clear local minimum from 390 to 750 nm, and its place is only rough.", "The lowest plasmon is taken as the first energy at which ε₁ rises through zero with an ε₂ under 2, or under 5 if that zero is sharp."], "structure": {"cell": {"a": 9.417, "b": 3.715, "c": 6.013, "beta": 110.37}, "sites": [["Sc", "2a", 0, 0, 0], ["Pd", "4i", 0.335, 0, 0.1678], ["Pd", "4i", 0.339, 0, 0.6739], ["In", "2c", 0, 0, 0.5]], "relaxed_in": "r²SCAN", "starting_structure": "a calculated one from the Alexandria database"}, "values": {"unscreened_plasma_energy_of_free_electrons_eV": 4.64, "least_unscreened_plasma_energy_over_polarisations_eV": 4.34, "polarisation_of_plasmon_and_onset": "in the direction in which the crystal conducts best", "lowest_plasmon_eV": null, "interband_onset_eV": null, "reflectance_percent": {"450 nm": 47, "550 nm": 55, "633 nm": 58, "650 nm": 59}, "permittivity_at_633_nm": {"ε1": -4.1, "ε2": 20}, "dip_in_reflectance": {"wavelength_nm": 410, "reflectance_percent": 46}, "interband_ε2": {"0.5 eV": 31, "0.75 eV": 45, "1 eV": 33, "1.25 eV": 28, "1.5 eV": 27, "2 eV": 19, "3 eV": 13, "5 eV": 6.4}, "plasmonic_quality_−ε1/ε2_at_633_nm": 0.2, "colour_CIELAB": {"L*": 79, "a*": 1, "b*": 7, "C*": 7}, "sunlight_absorbed_by_an_opaque_piece_percent": 41, "daylight_through_a_10_nm_film_percent": 27, "width_of_hyperbolic_range_eV": 0.0, "absorption_of_a_small_sphere_in_water_um2_per_um3": {"400 to 700 nm": 17, "700 to 1350 nm": 5.1}, "mean_interband_ε2_from_800_to_2500_nm": 34}, "ground_state": {"method": "r²SCAN", "program": "dft", "energy_above_hull_meV_per_atom": 68, "magnetic_order": "none"}, "notes_on_the_results": {"notes": ["The free electrons' plasma energy is 4.64 eV (5.1 at 23° from a, 4.4 along b and 4.3 at 43° from c). The plasmon is given for light polarised in the direction in which the crystal conducts best. That polarisation's ε₁ first rises through zero at 1.60 eV, but with an ε₂ of 21 that is too damped to count as a plasmon. That polarisation has no plasmon up to 24 eV.", "Up to 8 eV, the mean ε₂ of the transitions between bands has a local peak of 45 at 0.8 eV. For light polarised in the direction in which the crystal conducts best, the ε₂ of the transitions between bands is already over 1 at 0.3 eV, the lowest energy that is looked at, so no onset is given.", "At 633 nm, depending on the polarisation, the reflectance runs from 56 to 61%, a contrast of 5 points.", "The absorption of a small sphere of it in water has no strong, clear peak between 0.5 and 5 eV, but rises to 84 μm² per μm³ by 5 eV. The sphere's plasmon needs ε₁ near −3.5 and a small ε₂.", "From 2.33 eV to 3.71 eV, ε₁ is negative for one polarisation and positive for another, and that is the widest of several such stretches. But to count as hyperbolic it has to be larger in size than ε₂ in both, and no such range is 0.05 eV wide. Within that stretch it comes nearest at 2.72 eV, where ε is −2.4 + 10i nearly perpendicular to the ab plane and 3.4 + 14i at 6° from a."]}, "run_times": {"this_property": ["r²SCAN single point with independent-particle optics (6 atoms, 576 k-points, 288-point k-mesh for the optics, 104 bands, k·p interpolation between the k-points): 2.6 min on 4 vCPUs (Intel Xeon)."]}}